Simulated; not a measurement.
{"formula": "CaLaAgSe2S", "space_group": "Cmcm", "property": "electric field gradients and quadrupole couplings", "method": {"name": "r²SCAN+rVV10", "program": "dft", "known_error": "In our tests on 74 crystals, 83 quadrupole couplings of various elements lay typically 10% from the measured ones, and within 25% four times in five, though small ones can be far off."}, "notes": ["The gradients are for atoms at rest. Vzz is the tensor's principal value of largest size. A coupling is the size of eQVzz/h, for the isotope's tabulated quadrupole moment Q (Stone, IAEA, INDC(NDS)-0833, 2021).", "The remaining notes are on the crystal's structure and ground state.", "r²SCAN+rVV10 puts Cu's and Ag's filled d levels too high, so such a compound's gap is typically 0.6 to 1.1 eV too narrow, and can close."], "caution": "Some of these results are doubtful; see the notes after them.", "structure": {"cell": {"a": 4.146, "b": 13.298, "c": 10.811}, "sites": [["Ag", "4c", 0, 0.4811, 0.25], ["Ca", "4c", 0, 0.7461, 0.25], ["La", "4a", 0, 0, 0], ["Se", "8f", 0, 0.3483, 0.072], ["S", "4c", 0, 0.0948, 0.25]], "relaxed_in": "r²SCAN+rVV10", "starting_structure": "a calculated one from the Open Quantum Materials Database"}, "values": {"sites": {"Ag": {"Vzz_1e21_V_per_m2": 2.32, "asymmetry": 0.14}, "Ca": {"Vzz_1e21_V_per_m2": -1.72, "asymmetry": 0.5, "isotope": "43Ca", "quadrupole_coupling_size_MHz": 1.7, "highest_NQR_line_MHz": 0.355}, "La": {"Vzz_1e21_V_per_m2": 2.93, "asymmetry": 0.0, "Vzz_axis": "at 19° to its shortest bond (to S)", "isotope": "139La", "quadrupole_coupling_size_MHz": 14.6, "highest_NQR_line_MHz": 3.13}, "Se": {"Vzz_1e21_V_per_m2": 12.2, "asymmetry": 0.09}, "S": {"Vzz_1e21_V_per_m2": -5.13, "asymmetry": 0.94, "isotope": "33S", "quadrupole_coupling_size_MHz": 8.6, "highest_NQR_line_MHz": 4.89}}}, "ground_state": {"method": "r²SCAN+rVV10", "program": "dft", "energy_above_hull_meV_per_atom": 96, "magnetic_order": "none"}, "notes_on_the_results": {"notes": ["Among the atoms of La, Vzz lies along 2 different directions.", "Where the asymmetry is near 1, Vzz's sign and axis say little."]}, "run_times": {"this_property": ["r²SCAN+rVV10 single point with electric field gradients (12 atoms, 144 k-points): 33 s on 4 vCPUs (AMD EPYC)."]}}